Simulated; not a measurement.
{"formula": "HgMnS2", "space_group": "R-3m", "property": "magnetic ground state among collinear orders", "method": {"name": "r²SCAN", "program": "dft", "known_error": "On insulators without a U in our tests, it told rightly whether a magnet has a net moment or is an antiferromagnet in 124 of 135, missed measured ordered moments by 0.4 μB on average, and gave an order to 9 of 22 that really have none. Its competing phases and elements may have used any of our builds. Put on one zero, their energies agreed within 0.13 meV per atom in nine of ten, but about one magnetic run in fifty ended in another state."}, "notes": ["The moments are spins alone, and a site's is that within a sphere whose radius is about 0.4 of its atom's shortest bond.", "The values with spin–orbit coupling rest on a further run, with no atom moved and the spins started along c. All the others leave it out."], "caution": "Some of these results are doubtful; see the notes after them.", "values": {"magnetic_order": "antiferromagnetic", "kind_of_order_is_decided_in_this_method": true, "net_moment_μB_per_formula_unit": 0.0, "site_moments_μB": {"Mn": [3.1, -3.1], "S": [0.09, -0.09]}, "with_spin_orbit": {"sizes_of_spin_moments_μB": {"Mn": 3.1}}, "without_it_on_the_same_k_points": {"sizes_of_spin_moments_μB": {"Mn": 3.1}}, "list_of_orders": [{"order": "the ground state's order (spins opposed in none of the Mn–Mn pairs at 3.36 Å and all at 9.31 Å)", "energy_meV_per_magnetic_atom": -7.3}, {"order": "spins opposed in none of the Mn–Mn pairs at 3.36 Å and half at 9.31 Å", "energy_meV_per_magnetic_atom": -3.3}, {"order": "parallel spins", "energy_meV_per_magnetic_atom": 0}, {"order": "spins opposed in 1/3 of the Mn–Mn pairs at 3.36 Å and 5/6 at 9.31 Å", "energy_meV_per_magnetic_atom": 5.2}]}, "structure": {"cell": {"a": 3.362, "c": 27.114}, "sites": [["Hg", "3a", 0, 0, 0], ["Mn", "3b", 0, 0, 0.5], ["S", "6c", 0, 0, 0.1181]], "relaxed_in": "r²SCAN", "starting_structure": "a calculated one from the Alexandria database"}, "ground_state": {"method": "r²SCAN", "program": "dft", "energy_above_hull_meV_per_atom": 102}, "notes_on_the_results": {"notes": ["By their coarse meshes of k-points, the list's energies can be several meV off.", "Another structure of this formula, one from the Materials Project in space group R3m, lies 66 meV per atom below the crystal.", "Spins are parallel out to 8.90 Å, and opposed in all of the Mn–Mn pairs at 9.24 Å and in all at 9.84 Å. The spins form alternating (001) layers, 9.0 Å apart.", "This is the lowest state found from eight collinear starts. The list's distances and energies, per Mn, are from rougher runs with fewer k-points, on the structure relaxed from parallel spins. With the two compared states relaxed and with the full k-points, this state lies 8.7 meV per Mn below parallel spins. The list leaves out further states, from +8.6 up.", "Calculated moments can open a gap as narrow as this crystal's in one that is really a metal, as r²SCAN's do in TaSe₂, though a real gap may also be wider."]}}